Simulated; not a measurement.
{"formula": "Sr3Ir4Si4", "space_group": "Immm", "property": "plasma frequency and Fermi velocity", "method": {"name": "r²SCAN", "program": "The DFT code and BoltzTraP2 26.3.1", "known_error": "In our tests on 28 metals, its plasma frequencies missed the measured ones by 13% in the median and were mostly too high, most of all in the magnets Fe and FeSn, at 1.7 and 2.6 times the measured."}, "notes": ["BoltzTraP2 interpolated the bands from 1208 irreducible k-points. The sums over the Fermi surface are at 300 K, without spin–orbit coupling. The plasma frequency is Drude's, unscreened. All electrons are taken to have one mean free path λ, which isn't calculated. Correlations that make electrons heavier are left out."], "structure": {"cell": {"a": 4.02, "b": 4.41, "c": 24.606}, "sites": [["Sr", "2a", 0, 0, 0], ["Sr", "4j", 0.5, 0, 0.1441], ["Ir", "4i", 0, 0, 0.2492], ["Ir", "4j", 0.5, 0, 0.3992], ["Si", "4i", 0, 0, 0.4506], ["Si", "4j", 0.5, 0, 0.2999]], "relaxed_in": "r²SCAN", "starting_structure": "a calculated one from the Alexandria database"}, "values": {"plasma_frequency_eV": 3.25, "rms_fermi_velocity_1e5_m_per_s": 5.25, "resistivity_times_mean_free_path_1e-16_ohm_m2": 26.7, "lowest_plasma_frequency_eV": 2.0, "highest_plasma_frequency_eV": 4.65, "resistivity_times_mean_free_path_along_best_axis_1e-16_ohm_m2": 14.4, "resistivity_times_mean_free_path_along_worst_axis_1e-16_ohm_m2": 50.3}, "ground_state": {"method": "r²SCAN", "program": "dft", "energy_above_hull_meV_per_atom": 82, "magnetic_order": "none"}, "notes_on_the_results": {"notes": ["The plasma frequency is 4.65 eV along a, 2.48 along c and 2.00 along b, with a root mean square of 3.25. On their own k-mesh, these sums have 0.29 states per eV and atom at the Fermi level.", "The resistivity times λ is 14.4 × 10⁻¹⁶ Ω m² along a, 43.2 along c and 50.3 along b, with a harmonic mean of 26.7.", "The remaining notes are on the crystal's structure and ground state.", "Another structure of this formula, one built by analogy with a form of Ca₃Ir₄Si₄, in space group I-43m, lies 69 meV per atom below the crystal."]}, "run_times": {"this_property": ["r²SCAN single point with band energies, 7 runs (11 atoms, 200 k-points): from 9 s to 27 s (both of those: bands at 320 k-points) on 16 vCPUs, summing to 1.9 min.", "BoltzTraP2, band interpolation and Boltzmann transport, 4 runs (11 atoms, 7 bands): from 5 s (82 irreducible k-points) to 14 s (1,208 irreducible k-points) on 4 vCPUs (AMD EPYC), summing to 31 s.", "Together these used 32 vCPU-minutes."]}}